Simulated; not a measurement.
{"material": "In on CdSe(0001)", "family": "semiconductors under one contact", "design": {"semiconductor": "CdSe", "face": "(0001)", "contact": "In"}, "name": "In on CdSe(0001)", "semiconductor": "CdSe", "semiconductor_face": "(0001)", "contact": "In", "contact_structure": "body-centred tetragonal", "contact_space_group": "I4/mmm", "spin": "none, so any magnetic order is left out", "terminating_element": null, "segregated_element": null, "method": "Periodic cells of alternating semiconductor and contact, each with two interfaces and its own orientation of the contact, which takes the strain. The learned potential PET-MAD chose each cell's endings and arrangement. Our DFT code then relaxed all but the semiconductor's middle in r²SCAN (PAW, 480 eV). A barrier joins r²SCAN's Fermi level to the bulk's HSE06 band edges through the electrostatic potential in that middle, with spin–orbit coupling in the valence edge. It is the named face's, and the interface energy is the mean of that face's and the opposite one's. The interface energy is against the bulk semiconductor and the strained contact, whose strain energy is the learned potential's, at the chemical potentials given, which are in the middle of any range that is left free, and against the pure element for any added atoms. That with no reservoir has each cell at the potentials that favour it least, of those that the two crystals allow. A relaxation has settled once its forces are under 0.12 eV/Å and the next step promises under 0.03 eV, or once they are under 0.35 eV/Å and two steps have gained under 0.03 eV.", "check_against_measurements": {"summary": "The calculated electron barriers were compared with 84 published values, for cleanly laid metals and a few silicides on 16 semiconductors, and their difference between two semiconductors under one contact was 0.42 eV off (root mean square), or 0.38 eV without two partly finished cases. Diamond, SiC, GaN and ZnO were then set aside, as their barriers had been 0.6 to 1.2 eV off in separate checks of changing the contact, and on the other eleven it was 0.30 eV off, against 0.58 eV for predicting none, with barriers that were 0.16 eV too low on average, and nearly 0.4 eV on ZnS, ZnTe and CdTe. The difference between two contacts on one III–V crystal was worse than predicting none, and so was that between two nitrides or other such compounds on Si or Ge. On Ge, counting a later comparison, six of the seven contacts that were calculated under 0.35 eV measure 0.49 to 0.60. The ordered alloys, InAs, GaSb, AlSb, AlP, BP, BAs, BeTe, CdSe, the polar faces of CdS, compound contacts on any of these but Si and Ge, hole barriers, interface energies and the effect of changing the face are unchecked.", "properties": {"electron barrier": {"bar": "missed, with an error in a change of 0.42 eV, against a bar of 0.40 and 1.50 for predicting no change, once two partly finished cases are counted", "least_change_taken_as_resolved": "0.45 eV"}}, "failed": {"a barrier's change between two contacts on one III–V crystal": "an error in a change of 0.22 eV, against a bar of 0.40 and 0.17 for predicting no change", "a barrier's change between two nitrides or other such compounds on Si or Ge": "an error in a change of 0.36 eV, against a bar of 0.40 and 0.26 for predicting no change"}}, "notes": ["on this polar face the barrier is rough, as the potential's slope in the semiconductor's middle is followed in a straight line to the face", "every interface is clean and at 0 K; the search lets the outer 3 to 4 Å of each crystal mix, which for a reactive metal can take up most or all of the contact, as that may be only 11 Å thick", "the search is short and can miss the lowest arrangement, and the barriers have no image lowering or band bending", "the k-mesh is shifted to leave out the zone's centre, so states at a band's very edge aren't sampled; a negative barrier means that the Fermi level lies in the band, and its size is rough", "VASP supplied the band edges' small steps from the k-mesh to the true extrema, and the spin–orbit shift", "the search could add or remove outer atoms, so the element that meets the contact needn't be the one that usually ends this face"], "caution": "Some of these results are doubtful; see the notes after them.", "electron_barrier_eV": -0.09, "hole_barrier_eV": 1.5, "hse06_band_gap_eV": 1.41, "interface_energy_J_per_m2": -0.07, "interface_energy_with_no_reservoir_J_per_m2": 0.41, "values_are": "means over the cells", "cells_without_a_result": 0, "barrier_standard_error_eV": 0.08, "barrier_standard_error_is": "from the 0.14 eV by which such a contact's cells usually scatter", "chemical_potentials_against_the_elements_eV": {"Cd": -0.76, "Se": -0.76, "In": 0.0}, "cells": [{"contact_face": "(101)", "contact_strains_percent": [1.3, -4.5], "area_angstrom2": 65.4, "formula": "Cd28In31Se34", "electron_barrier_eV": -0.06, "hole_barrier_eV": 1.48, "interface_energy_J_per_m2": -0.13, "rough_electron_barrier_at_the_opposite_face_eV": -0.06, "k_mesh": [4, 4, 1], "largest_force_eV_per_angstrom": 0.059, "relaxation_settled": true, "thickest_mixed_layer_angstrom": 0.7, "contact_atoms": 31, "contact_atoms_over_3.6_angstrom_from_the_semiconductors": 21, "structure_from_the_learned_potential": {"lattice_angstrom": [[8.692, 0.0, 0.0], [-4.346, 7.528, 0.0], [-1.285, 1.662, 40.896]], "species": ["In", "In", "In", "In", "In", "In", "In", "In", "In", "Se", "Se", "In", "In", "In", "In", "Se", "Se", "Se", "Se", "Cd", "Cd", "Cd", "Cd", "Se", "Se", "Se", "Se", "Cd", "Cd", "Cd", "Cd", "Se", "Se", "Se", "Se", "Cd", "Cd", "Cd", "Cd", "Se", "Se", "Se", "Se", "Cd", "Cd", "Cd", "Cd", "Se", "Se", "Se", "Se", "Cd", "Cd", "Cd", "Cd", "Se", "Se", "Se", "Se", "Cd", "Cd", "Cd", "Cd", "Se", "Se", "Se", "Se", "Cd", "Cd", "Cd", "Cd", "Se", "Se", "Se", "Se", "In", "In", "In", "In", "In", "In", "In", "In", "In", "In", "In", "In", "In", "In", "In", "In", "In", "In"], "cartesian_positions_angstrom": [[0.123, 7.732, -19.852], [-4.381, 7.338, -19.548], [0.132, 3.566, -19.522], [4.308, 3.739, -19.037], [2.054, 5.701, -18.606], [2.173, 1.604, -18.626], [-2.031, 5.642, -18.78], [6.618, 1.836, -18.598], [-0.036, 5.352, -16.509], [2.174, 1.359, -15.937], [6.55, 1.422, -15.934], [2.834, 6.249, -15.651], [-2.83, 6.196, -15.674], [4.341, 3.206, -15.575], [0.04, 2.853, -15.28], [2.181, 6.238, -12.941], [-2.19, 6.228, -12.938], [4.345, 2.535, -12.842], [0.007, 2.481, -12.655], [-0.011, 7.523, -12.043], [4.348, 7.416, -11.91], [6.482, 3.776, -11.886], [2.217, 3.783, -11.88], [-0.001, 7.53, -9.38], [4.347, 7.527, -9.285], [-2.177, 3.778, -9.259], [2.179, 3.781, -9.255], [2.156, 6.298, -8.397], [4.348, 2.493, -8.402], [-2.154, 6.294, -8.398], [0.002, 2.516, -8.402], [2.173, 6.273, -5.757], [4.346, 2.509, -5.757], [-2.173, 6.273, -5.757], [0.0, 2.509, -5.757], [0.0, 0.0, -4.877], [6.519, 3.764, -4.877], [0.0, 7.528, -4.877], [2.173, 3.764, -4.877], [0.0, 0.0, -2.212], [6.519, 3.764, -2.212], [0.0, 7.528, -2.212], [2.173, 3.764, -2.212], [2.173, 6.273, -1.332], [4.346, 2.509, -1.332], [-2.173, 6.273, -1.332], [0.0, 2.509, -1.332], [2.173, 6.273, 1.332], [4.346, 2.509, 1.332], [-2.173, 6.273, 1.332], [0.0, 2.509, 1.332], [0.0, 0.0, 2.212], [6.519, 3.764, 2.212], [0.0, 7.528, 2.212], [2.173, 3.764, 2.212], [0.0, 0.0, 4.877], [6.519, 3.764, 4.877], [0.0, 7.528, 4.877], [2.173, 3.764, 4.877], [2.173, 6.273, 5.757], [4.346, 2.509, 5.757], [-2.173, 6.273, 5.757], [0.0, 2.509, 5.757], [2.174, 6.248, 8.441], [4.365, 2.513, 8.437], [-2.179, 6.283, 8.442], [0.003, 2.49, 8.438], [-2.152, 3.771, 9.272], [4.331, 7.514, 9.304], [2.177, 3.737, 9.279], [4.355, -0.0, 9.253], [6.548, 3.813, 11.945], [4.289, 7.511, 11.98], [2.183, 3.71, 11.958], [4.374, 0.024, 11.922], [0.027, 5.012, 13.152], [6.54, 1.336, 13.217], [4.342, 4.99, 13.404], [2.146, 1.221, 13.146], [5.279, 1.458, 15.949], [3.575, 6.814, 16.098], [-0.185, 2.517, 15.596], [2.928, 3.622, 16.063], [6.152, 4.726, 16.073], [-2.036, 7.825, 15.916], [0.531, 5.828, 15.931], [2.601, 5.338, 18.864], [0.099, 7.34, 19.032], [4.974, 3.254, 18.72], [5.614, 6.4, 19.018], [7.301, 1.16, 18.446], [-0.431, 4.248, 18.517], [1.71, 1.951, 18.442]]}, "structure_relaxed_in_r2scan": {"lattice_angstrom": [[8.692, 0.0, 0.0], [-4.346, 7.528, 0.0], [-1.265, 1.593, 40.839]], "species": ["In", "In", "In", "In", "In", "In", "In", "In", "In", "Se", "Se", "In", "In", "In", "In", "Se", "Se", "Se", "Se", "Cd", "Cd", "Cd", "Cd", "Se", "Se", "Se", "Se", "Cd", "Cd", "Cd", "Cd", "Se", "Se", "Se", "Se", "Cd", "Cd", "Cd", "Cd", "Se", "Se", "Se", "Se", "Cd", "Cd", "Cd", "Cd", "Se", "Se", "Se", "Se", "Cd", "Cd", "Cd", "Cd", "Se", "Se", "Se", "Se", "Cd", "Cd", "Cd", "Cd", "Se", "Se", "Se", "Se", "Cd", "Cd", "Cd", "Cd", "Se", "Se", "Se", "Se", "In", "In", "In", "In", "In", "In", "In", "In", "In", "In", "In", "In", "In", "In", "In", "In", "In", "In"], "cartesian_positions_angstrom": [[0.12, 7.721, -19.866], [-4.396, 7.319, -19.605], [0.085, 3.558, -19.441], [4.362, 3.764, -18.963], [2.055, 5.674, -18.589], [2.176, 1.605, -18.705], [-2.041, 5.724, -18.908], [6.65, 1.76, -18.53], [-0.099, 5.29, -16.651], [2.13, 1.409, -15.977], [6.488, 1.323, -15.861], [2.98, 6.197, -15.708], [-2.732, 6.262, -15.612], [4.36, 3.181, -15.63], [-0.048, 2.84, -15.289], [2.187, 6.213, -12.974], [-2.178, 6.258, -12.88], [4.334, 2.558, -12.857], [-0.011, 2.491, -12.648], [0.036, 7.542, -12.094], [4.318, 7.429, -11.937], [6.468, 3.782, -11.891], [2.207, 3.784, -11.886], [0.002, 7.528, -9.388], [4.337, 7.518, -9.282], [-2.188, 3.776, -9.246], [2.171, 3.774, -9.244], [2.143, 6.297, -8.412], [4.338, 2.48, -8.42], [-2.156, 6.301, -8.418], [-0.012, 2.507, -8.422], [2.173, 6.273, -5.757], [4.346, 2.509, -5.757], [-2.173, 6.273, -5.757], [0.0, 2.509, -5.757], [0.0, 0.0, -4.877], [6.519, 3.764, -4.877], [0.0, 7.528, -4.877], [2.173, 3.764, -4.877], [0.0, 0.0, -2.212], [6.519, 3.764, -2.212], [0.0, 7.528, -2.212], [2.173, 3.764, -2.212], [2.173, 6.273, -1.332], [4.346, 2.509, -1.332], [-2.173, 6.273, -1.332], [0.0, 2.509, -1.332], [2.173, 6.273, 1.332], [4.346, 2.509, 1.332], [-2.173, 6.273, 1.332], [0.0, 2.509, 1.332], [0.0, 0.0, 2.212], [6.519, 3.764, 2.212], [0.0, 7.528, 2.212], [2.173, 3.764, 2.212], [0.0, 0.0, 4.877], [6.519, 3.764, 4.877], [0.0, 7.528, 4.877], [2.173, 3.764, 4.877], [2.173, 6.273, 5.757], [4.346, 2.509, 5.757], [-2.173, 6.273, 5.757], [0.0, 2.509, 5.757], [2.148, 6.253, 8.418], [4.355, 2.528, 8.414], [-2.213, 6.291, 8.427], [-0.028, 2.504, 8.42], [-2.172, 3.786, 9.308], [4.297, 7.53, 9.311], [2.16, 3.736, 9.274], [4.328, 0.012, 9.244], [6.498, 3.845, 11.993], [4.202, 7.516, 11.989], [2.139, 3.678, 11.945], [4.312, 0.04, 11.904], [0.034, 5.041, 13.153], [6.445, 1.347, 13.165], [4.237, 4.977, 13.4], [2.065, 1.198, 13.172], [5.358, 1.538, 15.898], [3.927, 6.719, 16.191], [-0.055, 2.38, 15.606], [2.98, 3.541, 16.118], [6.391, 4.588, 16.253], [-1.818, 7.771, 15.947], [0.759, 5.816, 15.904], [2.594, 5.48, 18.804], [0.033, 7.381, 18.96], [4.811, 3.353, 18.776], [5.677, 6.376, 19.014], [7.141, 1.208, 18.33], [-0.324, 4.324, 18.587], [1.548, 1.899, 18.439]]}}, {"contact_face": "(101)", "contact_strains_percent": [5.6, -3.8], "area_angstrom2": 98.1, "formula": "Cd42In56Se49", "electron_barrier_eV": -0.11, "hole_barrier_eV": 1.53, "interface_energy_J_per_m2": -0.04, "rough_electron_barrier_at_the_opposite_face_eV": -0.1, "k_mesh": [4, 2, 1], "largest_force_eV_per_angstrom": 0.041, "relaxation_settled": true, "thickest_mixed_layer_angstrom": 0.5, "contact_atoms": 56, "contact_atoms_over_3.6_angstrom_from_the_semiconductors": 43, "structure_from_the_learned_potential": {"lattice_angstrom": [[-8.692, 0.0, 0.0], [2.173, -11.292, 0.0], [2.234, 3.487, 42.928]], "species": ["In", "In", "In", "In", "In", "In", "In", "In", "In", "In", "In", "In", "In", "In", "In", "Se", "In", "In", "In", "In", "In", "Se", "Se", "Se", "Se", "Se", "Se", "Cd", "Cd", "Cd", "Cd", "Cd", "Cd", "Se", "Se", "Se", "Se", "Se", "Se", "Cd", "Cd", "Cd", "Cd", "Cd", "Cd", "Se", "Se", "Se", "Se", "Se", "Se", "Cd", "Cd", "Cd", "Cd", "Cd", "Cd", "Se", "Se", "Se", "Se", "Se", "Se", "Cd", "Cd", "Cd", "Cd", "Cd", "Cd", "Se", "Se", "Se", "Se", "Se", "Se", "Cd", "Cd", "Cd", "Cd", "Cd", "Cd", "Se", "Se", "Se", "Se", "Se", "Se", "Cd", "Cd", "Cd", "Cd", "Cd", "Cd", "Se", "Se", "Se", "Se", "Se", "Se", "Cd", "Cd", "Cd", "Cd", "Cd", "Cd", "Se", "Se", "Se", "Se", "Se", "Se", "In", "In", "In", "In", "In", "In", "In", "In", "In", "In", "In", "In", "In", "In", "In", "In", "In", "In", "In", "In", "In", "In", "In", "In", "In", "In", "In", "In", "In", "In", "In", "In", "In", "In", "In", "In"], "cartesian_positions_angstrom": [[-5.585, -1.804, -19.222], [-0.74, -6.18, -19.196], [-6.439, -4.916, -18.961], [-2.561, -9.887, -18.977], [1.426, -8.421, -19.198], [-4.128, -7.234, -18.926], [-3.06, -3.91, -18.892], [-2.223, -0.47, -18.911], [-5.577, -10.9, -18.947], [0.017, -2.719, -18.76], [-6.23, -6.971, -16.563], [-4.118, -2.061, -16.622], [-0.44, -9.089, -16.838], [-2.21, -6.239, -16.592], [-3.316, -8.966, -15.708], [0.22, -2.554, -15.998], [-6.446, -0.705, -15.545], [-1.808, -0.742, -15.501], [-4.574, -4.741, -15.601], [-6.386, -9.69, -15.465], [0.299, -5.247, -15.475], [-2.227, -8.78, -13.01], [-6.497, -1.213, -12.819], [-2.132, -1.195, -12.812], [-6.534, -8.828, -12.838], [-4.35, -5.012, -12.874], [0.033, -5.031, -12.788], [-4.34, -7.551, -11.956], [-2.179, -3.739, -11.984], [-2.162, -11.214, -11.94], [-0.062, -7.587, -11.98], [-6.482, -3.732, -11.919], [-8.652, 0.002, -11.813], [-4.349, -7.516, -9.312], [-2.17, -3.759, -9.331], [-2.157, -11.273, -9.299], [-0.014, -7.529, -9.33], [-6.517, -3.757, -9.284], [0.012, 0.005, -9.204], [-6.526, -8.749, -8.4], [-0.006, -5.021, -8.408], [-2.179, -8.768, -8.396], [-4.336, -5.009, -8.404], [-6.483, -1.251, -8.394], [-2.18, -1.265, -8.397], [-6.519, -8.782, -5.757], [0.0, -5.018, -5.757], [-2.173, -8.782, -5.757], [-4.346, -5.018, -5.757], [-6.519, -1.255, -5.757], [-2.173, -1.255, -5.757], [-4.346, -7.528, -4.877], [-6.519, -3.764, -4.877], [0.0, -7.528, -4.877], [-2.173, -3.764, -4.877], [-4.346, 0.0, -4.877], [0.0, 0.0, -4.877], [-4.346, -7.528, -2.212], [-6.519, -3.764, -2.212], [0.0, -7.528, -2.212], [-2.173, -3.764, -2.212], [-4.346, 0.0, -2.212], [0.0, 0.0, -2.212], [-6.519, -8.782, -1.332], [0.0, -5.018, -1.332], [-2.173, -8.782, -1.332], [-4.346, -5.018, -1.332], [-6.519, -1.255, -1.332], [-2.173, -1.255, -1.332], [-6.519, -8.782, 1.332], [0.0, -5.018, 1.332], [-2.173, -8.782, 1.332], [-4.346, -5.018, 1.332], [-6.519, -1.255, 1.332], [-2.173, -1.255, 1.332], [-4.346, -7.528, 2.212], [-6.519, -3.764, 2.212], [0.0, -7.528, 2.212], [-2.173, -3.764, 2.212], [-4.346, 0.0, 2.212], [0.0, 0.0, 2.212], [-4.346, -7.528, 4.877], [-6.519, -3.764, 4.877], [0.0, -7.528, 4.877], [-2.173, -3.764, 4.877], [-4.346, 0.0, 4.877], [0.0, 0.0, 4.877], [-6.519, -8.782, 5.757], [0.0, -5.018, 5.757], [-2.173, -8.782, 5.757], [-4.346, -5.018, 5.757], [-6.519, -1.255, 5.757], [-2.173, -1.255, 5.757], [-6.516, -8.802, 8.443], [0.01, -5.035, 8.432], [-2.172, -8.804, 8.444], [-4.329, -5.031, 8.432], [-6.53, -1.243, 8.444], [-2.184, -1.248, 8.447], [-6.504, -3.763, 9.218], [-2.155, -3.762, 9.245], [-0.015, -0.012, 9.32], [-4.342, -7.542, 9.264], [0.005, -7.546, 9.267], [-2.186, -11.304, 9.324], [-6.51, -3.772, 11.903], [2.171, -11.29, 12.007], [-2.153, -3.772, 11.93], [-4.39, -7.519, 11.947], [-0.049, -7.542, 11.95], [-4.347, -0.016, 12.015], [-0.015, -5.016, 13.185], [-6.5, -1.301, 13.241], [-6.565, -8.748, 13.277], [-2.238, -8.768, 13.226], [-2.128, -1.294, 13.322], [-4.367, -4.999, 13.19], [-5.487, -7.366, 15.912], [-1.124, -7.388, 15.822], [-3.5, -0.552, 15.985], [-1.076, -2.913, 15.842], [-3.48, -9.646, 15.855], [-5.432, -2.926, 15.762], [-3.175, -5.186, 15.897], [0.871, -9.691, 15.913], [1.142, -5.156, 15.896], [-7.798, -0.568, 15.893], [-4.425, -6.19, 18.652], [-0.981, -5.135, 18.48], [-6.562, -3.983, 18.723], [-2.313, -8.542, 18.5], [1.001, -7.508, 18.469], [-5.707, -0.828, 18.394], [-2.296, 0.442, 18.751], [-5.577, -9.713, 18.515], [-3.258, -2.929, 18.387], [-0.158, -1.807, 18.726], [-3.141, -4.961, 21.216], [-0.024, -3.938, 21.313], [-5.27, -2.662, 21.222], [-1.156, -7.333, 21.124], [-6.646, -6.208, 21.284], [-2.311, -10.7, 21.013], [1.08, -9.512, 21.34], [-4.378, -8.355, 21.138], [-2.182, -1.618, 21.399], [-7.596, -0.445, 21.315]]}, "structure_relaxed_in_r2scan": {"lattice_angstrom": [[-8.692, 0.0, 0.0], [2.173, -11.292, 0.0], [2.267, 3.291, 42.947]], "species": ["In", "In", "In", "In", "In", "In", "In", "In", "In", "In", "In", "In", "In", "In", "In", "Se", "In", "In", "In", "In", "In", "Se", "Se", "Se", "Se", "Se", "Se", "Cd", "Cd", "Cd", "Cd", "Cd", "Cd", "Se", "Se", "Se", "Se", "Se", "Se", "Cd", "Cd", "Cd", "Cd", "Cd", "Cd", "Se", "Se", "Se", "Se", "Se", "Se", "Cd", "Cd", "Cd", "Cd", "Cd", "Cd", "Se", "Se", "Se", "Se", "Se", "Se", "Cd", "Cd", "Cd", "Cd", "Cd", "Cd", "Se", "Se", "Se", "Se", "Se", "Se", "Cd", "Cd", "Cd", "Cd", "Cd", "Cd", "Se", "Se", "Se", "Se", "Se", "Se", "Cd", "Cd", "Cd", "Cd", "Cd", "Cd", "Se", "Se", "Se", "Se", "Se", "Se", "Cd", "Cd", "Cd", "Cd", "Cd", "Cd", "Se", "Se", "Se", "Se", "Se", "Se", "In", "In", "In", "In", "In", "In", "In", "In", "In", "In", "In", "In", "In", "In", "In", "In", "In", "In", "In", "In", "In", "In", "In", "In", "In", "In", "In", "In", "In", "In", "In", "In", "In", "In", "In", "In"], "cartesian_positions_angstrom": [[-5.598, -1.876, -19.34], [-0.59, -6.146, -19.396], [-6.302, -4.928, -18.98], [-2.715, -10.107, -18.64], [1.666, -8.35, -19.301], [-4.025, -7.286, -18.984], [-3.068, -3.924, -18.853], [-2.27, -0.532, -18.896], [-5.7, -11.031, -18.918], [0.058, -2.774, -18.724], [-6.144, -6.954, -16.58], [-4.217, -1.939, -16.637], [-0.365, -8.845, -17.008], [-2.2, -6.221, -16.816], [-3.383, -8.82, -15.764], [0.145, -2.639, -15.963], [-6.62, -0.68, -15.571], [-1.82, -0.737, -15.495], [-4.405, -4.709, -15.561], [-6.463, -9.649, -15.432], [0.236, -5.332, -15.481], [-2.218, -8.792, -13.036], [-6.518, -1.232, -12.827], [-2.147, -1.213, -12.793], [-6.546, -8.825, -12.79], [-4.334, -5.026, -12.83], [0.033, -5.06, -12.781], [-4.319, -7.582, -11.972], [-2.159, -3.747, -11.99], [-2.184, -11.226, -11.971], [-0.084, -7.605, -11.977], [-6.488, -3.742, -11.941], [-8.662, -0.013, -11.822], [-4.349, -7.526, -9.309], [-2.17, -3.763, -9.316], [-2.165, -11.279, -9.306], [-0.021, -7.534, -9.311], [-6.517, -3.765, -9.283], [0.01, -0.001, -9.195], [-6.53, -8.754, -8.418], [-0.007, -5.022, -8.423], [-2.185, -8.779, -8.41], [-4.335, -5.017, -8.423], [-6.486, -1.258, -8.41], [-2.187, -1.265, -8.415], [-6.519, -8.782, -5.757], [0.0, -5.018, -5.757], [-2.173, -8.782, -5.757], [-4.346, -5.018, -5.757], [-6.519, -1.255, -5.757], [-2.173, -1.255, -5.757], [-4.346, -7.528, -4.877], [-6.519, -3.764, -4.877], [0.0, -7.528, -4.877], [-2.173, -3.764, -4.877], [-4.346, 0.0, -4.877], [0.0, 0.0, -4.877], [-4.346, -7.528, -2.212], [-6.519, -3.764, -2.212], [0.0, -7.528, -2.212], [-2.173, -3.764, -2.212], [-4.346, 0.0, -2.212], [0.0, 0.0, -2.212], [-6.519, -8.782, -1.332], [0.0, -5.018, -1.332], [-2.173, -8.782, -1.332], [-4.346, -5.018, -1.332], [-6.519, -1.255, -1.332], [-2.173, -1.255, -1.332], [-6.519, -8.782, 1.332], [0.0, -5.018, 1.332], [-2.173, -8.782, 1.332], [-4.346, -5.018, 1.332], [-6.519, -1.255, 1.332], [-2.173, -1.255, 1.332], [-4.346, -7.528, 2.212], [-6.519, -3.764, 2.212], [0.0, -7.528, 2.212], [-2.173, -3.764, 2.212], [-4.346, 0.0, 2.212], [0.0, 0.0, 2.212], [-4.346, -7.528, 4.877], [-6.519, -3.764, 4.877], [0.0, -7.528, 4.877], [-2.173, -3.764, 4.877], [-4.346, 0.0, 4.877], [0.0, 0.0, 4.877], [-6.519, -8.782, 5.757], [0.0, -5.018, 5.757], [-2.173, -8.782, 5.757], [-4.346, -5.018, 5.757], [-6.519, -1.255, 5.757], [-2.173, -1.255, 5.757], [-6.523, -8.808, 8.413], [0.016, -5.029, 8.416], [-2.165, -8.81, 8.412], [-4.324, -5.019, 8.411], [-6.537, -1.255, 8.425], [-2.186, -1.262, 8.423], [-6.499, -3.771, 9.268], [-2.147, -3.77, 9.292], [-0.023, -0.017, 9.326], [-4.342, -7.541, 9.224], [0.002, -7.542, 9.269], [-2.189, -11.314, 9.314], [-6.486, -3.79, 11.948], [2.162, -11.297, 11.997], [-2.15, -3.78, 11.965], [-4.374, -7.544, 11.89], [-0.036, -7.557, 11.938], [-4.328, -0.009, 11.992], [0.008, -5.056, 13.197], [-6.475, -1.29, 13.236], [-6.537, -8.764, 13.248], [-2.235, -8.768, 13.188], [-2.124, -1.285, 13.315], [-4.337, -5.074, 13.178], [-5.582, -7.324, 15.914], [-1.12, -7.427, 15.79], [-3.576, -0.465, 15.96], [-1.128, -2.911, 15.886], [-3.615, -9.632, 15.776], [-5.472, -2.98, 15.942], [-3.216, -5.208, 15.927], [0.926, -9.71, 15.97], [1.084, -5.135, 15.978], [-7.807, -0.631, 15.853], [-4.47, -6.182, 18.635], [-1.088, -5.077, 18.442], [-6.606, -4.079, 18.969], [-2.306, -8.623, 18.424], [0.856, -7.524, 18.613], [-5.825, -0.847, 18.354], [-2.226, 0.449, 18.736], [-5.537, -9.562, 18.521], [-3.242, -2.734, 18.373], [-0.102, -1.802, 18.778], [-3.131, -4.874, 21.052], [-0.095, -4.01, 21.266], [-5.073, -2.502, 21.112], [-1.22, -7.332, 21.23], [-6.729, -6.294, 21.488], [-2.288, -10.679, 20.887], [1.173, -9.524, 21.311], [-4.312, -8.265, 21.088], [-2.039, -1.538, 21.352], [-7.494, -0.452, 21.413]]}}, {"contact_face": "(001)", "contact_strains_percent": [-1.5, -5.2], "area_angstrom2": 98.1, "formula": "Cd42In56Se49", "electron_barrier_eV": -0.09, "hole_barrier_eV": 1.5, "interface_energy_J_per_m2": -0.03, "rough_electron_barrier_at_the_opposite_face_eV": -0.03, "k_mesh": [4, 2, 1], "largest_force_eV_per_angstrom": 0.067, "relaxation_settled": true, "thickest_mixed_layer_angstrom": 0.7, "contact_atoms": 56, "contact_atoms_over_3.6_angstrom_from_the_semiconductors": 42, "structure_from_the_learned_potential": {"lattice_angstrom": [[-8.692, 0.0, 0.0], [2.173, -11.292, 0.0], [-5.031, 5.016, 42.775]], "species": ["In", "In", "In", "In", "In", "In", "In", "In", "In", "In", "In", "In", "In", "In", "Se", "In", "In", "In", "In", "In", "In", "Se", "Se", "Se", "Se", "Se", "Se", "Cd", "Cd", "Cd", "Cd", "Cd", "Cd", "Se", "Se", "Se", "Se", "Se", "Se", "Cd", "Cd", "Cd", "Cd", "Cd", "Cd", "Se", "Se", "Se", "Se", "Se", "Se", "Cd", "Cd", "Cd", "Cd", "Cd", "Cd", "Se", "Se", "Se", "Se", "Se", "Se", "Cd", "Cd", "Cd", "Cd", "Cd", "Cd", "Se", "Se", "Se", "Se", "Se", "Se", "Cd", "Cd", "Cd", "Cd", "Cd", "Cd", "Se", "Se", "Se", "Se", "Se", "Se", "Cd", "Cd", "Cd", "Cd", "Cd", "Cd", "Se", "Se", "Se", "Se", "Se", "Se", "Cd", "Cd", "Cd", "Cd", "Cd", "Cd", "Se", "Se", "Se", "Se", "Se", "Se", "In", "In", "In", "In", "In", "In", "In", "In", "In", "In", "In", "In", "In", "In", "In", "In", "In", "In", "In", "In", "In", "In", "In", "In", "In", "In", "In", "In", "In", "In", "In", "In", "In", "In", "In", "In"], "cartesian_positions_angstrom": [[-6.902, -1.45, -19.198], [-4.802, -3.738, -19.091], [-0.633, -8.248, -19.136], [-0.447, -3.748, -19.055], [1.681, -10.501, -18.906], [-2.835, -1.313, -18.993], [-4.946, -8.199, -19.007], [-7.094, -6.076, -18.855], [-2.718, -6.082, -18.838], [-2.829, -10.409, -18.615], [-2.592, -3.742, -16.729], [-0.042, -1.577, -16.662], [-6.572, -3.982, -16.549], [0.006, -9.533, -16.467], [-4.233, -10.041, -16.122], [-0.318, -5.77, -15.861], [-6.287, -8.117, -15.597], [-2.402, -8.091, -15.445], [-4.388, -5.798, -15.517], [-2.8, -0.95, -15.519], [-5.733, -1.322, -15.404], [-0.014, -5.04, -13.032], [-4.345, -5.054, -12.847], [-6.492, -8.72, -12.855], [-2.176, -8.762, -12.764], [-2.189, -1.25, -12.854], [-6.503, -1.265, -12.789], [-2.136, -3.806, -11.995], [2.16, -11.237, -12.001], [-6.562, -3.826, -11.984], [0.013, -7.469, -11.933], [-2.162, -11.287, -11.858], [-4.344, -7.524, -11.815], [-2.166, -3.758, -9.337], [-6.518, -11.285, -9.342], [-6.53, -3.763, -9.329], [0.013, -7.51, -9.293], [-2.168, -11.283, -9.234], [-4.347, -7.514, -9.203], [-6.531, -8.795, -8.395], [-0.002, -5.003, -8.397], [-2.148, -8.762, -8.394], [-4.345, -4.977, -8.402], [-6.535, -1.259, -8.408], [-2.15, -1.26, -8.405], [-6.519, -8.782, -5.757], [0.0, -5.018, -5.757], [-2.173, -8.782, -5.757], [-4.346, -5.018, -5.757], [-6.519, -1.255, -5.757], [-2.173, -1.255, -5.757], [-4.346, -7.528, -4.877], [-6.519, -3.764, -4.877], [0.0, -7.528, -4.877], [-2.173, -3.764, -4.877], [-4.346, 0.0, -4.877], [0.0, 0.0, -4.877], [-4.346, -7.528, -2.212], [-6.519, -3.764, -2.212], [0.0, -7.528, -2.212], [-2.173, -3.764, -2.212], [-4.346, 0.0, -2.212], [0.0, 0.0, -2.212], [-6.519, -8.782, -1.332], [0.0, -5.018, -1.332], [-2.173, -8.782, -1.332], [-4.346, -5.018, -1.332], [-6.519, -1.255, -1.332], [-2.173, -1.255, -1.332], [-6.519, -8.782, 1.332], [0.0, -5.018, 1.332], [-2.173, -8.782, 1.332], [-4.346, -5.018, 1.332], [-6.519, -1.255, 1.332], [-2.173, -1.255, 1.332], [-4.346, -7.528, 2.212], [-6.519, -3.764, 2.212], [0.0, -7.528, 2.212], [-2.173, -3.764, 2.212], [-4.346, 0.0, 2.212], [0.0, 0.0, 2.212], [-4.346, -7.528, 4.877], [-6.519, -3.764, 4.877], [0.0, -7.528, 4.877], [-2.173, -3.764, 4.877], [-4.346, 0.0, 4.877], [0.0, 0.0, 4.877], [-6.519, -8.782, 5.757], [0.0, -5.018, 5.757], [-2.173, -8.782, 5.757], [-4.346, -5.018, 5.757], [-6.519, -1.255, 5.757], [-2.173, -1.255, 5.757], [-6.519, -8.785, 8.455], [0.007, -5.051, 8.43], [-2.171, -8.785, 8.456], [-4.338, -5.05, 8.431], [-6.504, -1.244, 8.437], [-2.156, -1.243, 8.436], [-6.51, -3.767, 9.199], [-2.163, -3.765, 9.199], [-6.499, -11.292, 9.299], [-2.153, -11.294, 9.295], [0.001, -7.546, 9.328], [-4.346, -7.548, 9.324], [-6.546, -3.782, 11.875], [-2.197, -3.782, 11.875], [-4.368, -0.029, 11.979], [-8.721, -0.02, 11.982], [-0.003, -7.513, 12.015], [-4.351, -7.519, 12.011], [-2.242, -1.328, 13.201], [-6.586, -1.318, 13.2], [-0.019, -4.965, 13.195], [-4.368, -4.972, 13.201], [-6.515, -8.785, 13.31], [-2.173, -8.791, 13.309], [-7.724, -3.143, 15.68], [-3.422, -3.157, 15.704], [-3.424, -7.666, 16.01], [0.903, -7.676, 16.001], [-5.468, -9.963, 15.983], [-1.112, -9.957, 15.983], [-1.328, -5.473, 15.877], [-5.672, -5.475, 15.905], [-1.091, -0.864, 15.925], [-5.443, -0.852, 15.944], [-7.687, -0.943, 18.663], [-5.573, -7.712, 18.509], [1.015, -9.963, 18.624], [-3.286, -0.964, 18.576], [-5.587, -3.172, 18.293], [0.88, -5.411, 18.503], [-1.284, -7.676, 18.579], [-3.316, -9.988, 18.599], [-1.223, -3.201, 18.195], [-3.477, -5.402, 18.618], [-5.512, -9.97, 21.241], [-5.538, -5.407, 21.206], [1.021, -7.667, 21.064], [-1.186, -9.987, 21.165], [-5.562, -0.956, 21.272], [-7.774, -3.232, 21.059], [-1.239, -5.428, 21.218], [-3.41, -7.709, 21.24], [-1.189, -0.933, 21.307], [-3.374, -3.15, 21.056]]}, "structure_relaxed_in_r2scan": {"lattice_angstrom": [[-8.692, 0.0, 0.0], [2.173, -11.292, 0.0], [-5.071, 4.951, 42.751]], "species": ["In", "In", "In", "In", "In", "In", "In", "In", "In", "In", "In", "In", "In", "In", "Se", "In", "In", "In", "In", "In", "In", "Se", "Se", "Se", "Se", "Se", "Se", "Cd", "Cd", "Cd", "Cd", "Cd", "Cd", "Se", "Se", "Se", "Se", "Se", "Se", "Cd", "Cd", "Cd", "Cd", "Cd", "Cd", "Se", "Se", "Se", "Se", "Se", "Se", "Cd", "Cd", "Cd", "Cd", "Cd", "Cd", "Se", "Se", "Se", "Se", "Se", "Se", "Cd", "Cd", "Cd", "Cd", "Cd", "Cd", "Se", "Se", "Se", "Se", "Se", "Se", "Cd", "Cd", "Cd", "Cd", "Cd", "Cd", "Se", "Se", "Se", "Se", "Se", "Se", "Cd", "Cd", "Cd", "Cd", "Cd", "Cd", "Se", "Se", "Se", "Se", "Se", "Se", "Cd", "Cd", "Cd", "Cd", "Cd", "Cd", "Se", "Se", "Se", "Se", "Se", "Se", "In", "In", "In", "In", "In", "In", "In", "In", "In", "In", "In", "In", "In", "In", "In", "In", "In", "In", "In", "In", "In", "In", "In", "In", "In", "In", "In", "In", "In", "In", "In", "In", "In", "In", "In", "In"], "cartesian_positions_angstrom": [[-6.901, -1.43, -19.24], [-4.826, -3.737, -19.109], [-0.614, -8.253, -19.211], [-0.492, -3.745, -19.083], [1.667, -10.503, -18.95], [-2.847, -1.295, -19.001], [-4.984, -8.174, -19.026], [-7.122, -6.047, -18.922], [-2.715, -6.126, -18.936], [-2.847, -10.353, -18.63], [-2.685, -3.73, -16.806], [-0.07, -1.708, -16.74], [-6.53, -3.98, -16.569], [0.007, -9.512, -16.493], [-4.244, -10.05, -16.124], [-0.366, -5.642, -15.828], [-6.282, -8.152, -15.579], [-2.408, -8.127, -15.433], [-4.392, -5.818, -15.486], [-2.757, -0.948, -15.494], [-5.711, -1.335, -15.401], [-0.009, -5.036, -12.992], [-4.343, -5.053, -12.821], [-6.493, -8.731, -12.837], [-2.174, -8.776, -12.753], [-2.178, -1.258, -12.81], [-6.502, -1.266, -12.775], [-2.136, -3.809, -11.997], [2.169, -11.246, -12.014], [-6.556, -3.82, -11.994], [0.013, -7.481, -11.947], [-2.161, -11.301, -11.867], [-4.34, -7.529, -11.829], [-2.165, -3.762, -9.321], [-6.515, -11.287, -9.329], [-6.528, -3.763, -9.318], [0.013, -7.512, -9.286], [-2.166, -11.288, -9.225], [-4.347, -7.516, -9.196], [-6.53, -8.798, -8.414], [-0.0, -5.005, -8.415], [-2.15, -8.764, -8.413], [-4.347, -4.978, -8.419], [-6.536, -1.258, -8.425], [-2.146, -1.261, -8.424], [-6.519, -8.782, -5.757], [0.0, -5.018, -5.757], [-2.173, -8.782, -5.757], [-4.346, -5.018, -5.757], [-6.519, -1.255, -5.757], [-2.173, -1.255, -5.757], [-4.346, -7.528, -4.877], [-6.519, -3.764, -4.877], [0.0, -7.528, -4.877], [-2.173, -3.764, -4.877], [-4.346, 0.0, -4.877], [0.0, 0.0, -4.877], [-4.346, -7.528, -2.212], [-6.519, -3.764, -2.212], [0.0, -7.528, -2.212], [-2.173, -3.764, -2.212], [-4.346, 0.0, -2.212], [0.0, 0.0, -2.212], [-6.519, -8.782, -1.332], [0.0, -5.018, -1.332], [-2.173, -8.782, -1.332], [-4.346, -5.018, -1.332], [-6.519, -1.255, -1.332], [-2.173, -1.255, -1.332], [-6.519, -8.782, 1.332], [0.0, -5.018, 1.332], [-2.173, -8.782, 1.332], [-4.346, -5.018, 1.332], [-6.519, -1.255, 1.332], [-2.173, -1.255, 1.332], [-4.346, -7.528, 2.212], [-6.519, -3.764, 2.212], [0.0, -7.528, 2.212], [-2.173, -3.764, 2.212], [-4.346, 0.0, 2.212], [0.0, 0.0, 2.212], [-4.346, -7.528, 4.877], [-6.519, -3.764, 4.877], [0.0, -7.528, 4.877], [-2.173, -3.764, 4.877], [-4.346, 0.0, 4.877], [0.0, 0.0, 4.877], [-6.519, -8.782, 5.757], [0.0, -5.018, 5.757], [-2.173, -8.782, 5.757], [-4.346, -5.018, 5.757], [-6.519, -1.255, 5.757], [-2.173, -1.255, 5.757], [-6.514, -8.789, 8.432], [0.012, -5.049, 8.404], [-2.169, -8.786, 8.433], [-4.337, -5.05, 8.41], [-6.503, -1.244, 8.415], [-2.159, -1.247, 8.412], [-6.51, -3.768, 9.217], [-2.16, -3.771, 9.216], [-6.503, -11.3, 9.313], [-2.152, -11.296, 9.313], [0.004, -7.548, 9.328], [-4.343, -7.549, 9.341], [-6.532, -3.769, 11.879], [-2.169, -3.791, 11.874], [-4.348, -0.01, 11.981], [-8.725, -0.018, 11.98], [0.028, -7.489, 12.005], [-4.323, -7.524, 12.019], [-2.217, -1.336, 13.198], [-6.564, -1.298, 13.213], [0.005, -4.95, 13.186], [-4.36, -4.977, 13.218], [-6.497, -8.787, 13.296], [-2.126, -8.781, 13.31], [-7.711, -3.173, 15.7], [-3.379, -3.149, 15.652], [-3.434, -7.676, 16.052], [0.891, -7.685, 16.031], [-5.462, -9.961, 15.968], [-1.145, -9.961, 16.038], [-1.313, -5.47, 15.88], [-5.651, -5.497, 15.977], [-1.084, -0.826, 15.978], [-5.467, -0.889, 16.028], [-7.702, -0.938, 18.614], [-5.562, -7.729, 18.581], [0.993, -9.958, 18.711], [-3.297, -0.972, 18.55], [-5.568, -3.187, 18.353], [0.874, -5.43, 18.504], [-1.267, -7.66, 18.614], [-3.353, -9.975, 18.68], [-1.198, -3.212, 18.191], [-3.451, -5.398, 18.637], [-5.572, -9.954, 21.254], [-5.526, -5.439, 21.136], [1.024, -7.642, 21.113], [-1.228, -9.98, 21.11], [-5.621, -0.919, 21.134], [-7.796, -3.224, 20.944], [-1.214, -5.446, 21.201], [-3.414, -7.703, 21.185], [-1.244, -0.932, 21.226], [-3.402, -3.138, 21.017]]}}], "notes_on_the_results": {"notes": ["in cells 1, 2 and 3 the two interfaces together are rich in the semiconductor's anions, as the search could choose among a face's endings and add atoms; a real contact with fewer to draw on could have another barrier", "at electron barriers under 0.16 eV the Fermi level is inside r²SCAN's own conduction band, whose electrons may hold the barrier up", "a negative interface energy may mean that the two crystals gain by reacting, or may come from where a free chemical potential was put in its range. The barrier is that of the arrangements found, and another search could give a different one", "the search could add or remove atoms at the chemical potentials given, as if from a reservoir, and the interface energy includes what that gained; had the two crystals been their only source, with pure elements left over, the same cells would give 0.41 J/m², or less if those elements reacted in turn", "the learned potential has this contact's own cell up to 4% from r²SCAN's, so its choice of cells, and the strain energy that the interface energy rests on, are less sure", "the calculated gap is 0.2 to 0.4 eV narrower than the measured one"]}, "run_times": ["structure search with the learned potential PET-MAD, 3 runs (93 to 147 atoms): 319 to 648 s each on 16 vCPUs (AMD EPYC, Intel Xeon).", "r²SCAN relaxation in our DFT code, 3 runs (93 to 147 atoms): 183 to 519 s each on 16 vCPUs (AMD EPYC).", "r²SCAN single point in our DFT code (93 atoms): 1,001 s on 16 vCPUs (Intel Xeon).", "r²SCAN single point in our DFT code, 2 runs (147 atoms): 197 to 206 s each on 60 vCPUs (AMD EPYC, Intel Xeon)."]}